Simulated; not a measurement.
{"material": "amorphous SiO₂/largely crystalline HfO₂ with an oxide layer of 75% Al and 25% Y", "family": "dipole layers between amorphous silica and largely crystalline hafnia", "design": {"dopant": "Al", "codopant": "Y", "share": 25}, "added_cations_1e14_per_cm2": {"Al": 5.44, "Y": 1.81}, "method": "Learned potentials made this structure. NEP89 quenched the two films, and PET-MAD relaxed them, and then, with every mass set to 25 u, melted the middle of the stack at 5000 K, held it at 3200 K for 4.5 ps, cooled it to 1400 K in 9 ps and then to 100 K, and relaxed it. r²SCAN at 500 eV (PAW, Γ point, dipole correction) then relaxed it for up to 12 steps, towards 0.12 eV/Å. Atoms tagged 0 stayed where the potentials put them, and those tagged 2 moved as one body. The undoped stacks' and crystalline oxides' values were calculated beforehand in the DFT code, with the same PAW files. A threshold shift is the vacuum step of a blank, which is the same stack with a layer of HfO₂, less this stack's.", "check_against_measurements": "This method missed its check: for six elements, differences between mean shifts were 0.32 V off, where 0.25 was allowed and predicting no change gives 0.44. That supports a large change's direction, and not its size. The other quantities are unchecked. Measured with Al alone, in other stacks: +40 mV for each 10¹⁴/cm² (Suarez-Segovia et al., IEEE Electron Device Letters), and +0.12 V for 0.56 nm of its oxide (Zheng et al., IEEE Transactions on Electron Devices, 2022). Measured with Y alone, in other stacks: −0.14 V for 0.1 nm of its oxide, and −0.22 V for 0.7 nm (Zheng et al., IEEE Transactions on Electron Devices, 2022).", "limits": "There is no silicon channel, gate metal or fixed charge, and the layer was put at the interface by hand. The potentials have no explicit long-range electrostatics. PET-MAD's energies favour large dipoles more than r²SCAN's do, so it probably exaggerates differences between layers. The slab's free faces can set its gap. The melt's height is fixed by an assumed volume for each oxide, which the added thickness mostly repeats.", "note": "This is one small glass. Its step scatters from glass to glass by 0.6 to 1.2 V, depending on the layer, so only the mean of many is a prediction. A state's shares are as the DFT code divides it among the atoms, and another division would give other shares.", "zero_of_the_shifts": "The blank only adds HfO₂ to HfO₂, which should shift nothing, yet its vacuum step lies 0.26 ± 0.05 V from that of the stack with no layer, for an unknown cause. So the zero of these shifts is unsure by about that much, and those from the blank were mostly more negative than the measured ones. This layer's mean shift is negative from the blank and positive from the stack with no layer, so the calculation doesn't show which way it moves a threshold.", "threshold_shift_of_all_cells_V": {"mean": -0.074, "standard_error": 0.081, "cells": 128, "mean_from_the_stack_with_no_layer": 0.19}, "r2SCAN": {"vacuum_step_hafnia_less_silica_eV": -0.393, "slab_gap_eV": 4.119, "highest_filled_state_shares": {"O": 0.95, "Si": 0.0, "Hf": 0.05, "Y": 0.0, "Al": 0.0}, "lowest_empty_state_shares": {"O": 0.51, "Si": 0.09, "Hf": 0.04, "Y": 0.34, "Al": 0.02}, "threshold_shift_V": -1.288, "largest_force_left_eV_per_angstrom": 0.082, "dopants": {"Al": {"effective_coordination_number": 4.02, "oxygen_bond_angstrom": 1.777, "share_of_its_oxygens_on_Si": 0.36, "share_of_its_oxygens_on_Hf": 0.68}, "Y": {"effective_coordination_number": 3.89, "oxygen_bond_angstrom": 2.204, "share_of_its_oxygens_on_Si": 1.0, "share_of_its_oxygens_on_Hf": 0.22}}, "Si_O_Si_bridges": 40, "oxygens_on_one_Si": 16, "O_O_bonds": 0}, "structure_from_the_learned_potentials": {"cell_angstrom": [10.5, 10.5, 29.0], "elements": "O O Si O O Si O Si Si O O O Si O O O O O O O O O O Si O O O O O Si Si O Si Si O O O O Si O O O O Si Si O Si Si Si O O Si Si O Si O O O Si O O O Si O Si O O Si O O O Si O O Hf O O O Hf O Hf O O O O O O Hf O O Hf O O O O O Hf O Hf O Hf O Hf O Hf Hf O Hf Hf Hf O Hf O O Hf O O Hf O Hf O Hf O O O O O O O O Hf Hf O Hf O O O O Hf O Hf O O O O Y O Al O Y O O O O Al O O O O O Al Al Al Al", "tags": "10111001000001111011110001100110010111100010001010000010110100100001101012122121121112211211112112221122221222212121212211221221111211122221121211111111111111111111", "positions_angstrom": [[6.747, 6.831, 11.212], [4.267, 9.809, 8.934], [1.723, 0.708, 12.119], [9.966, 2.904, 13.986], [0.506, 1.716, 11.82], [1.011, 0.326, 6.887], [6.202, 9.382, 7.014], [7.852, 9.725, 13.06], [4.406, 6.244, 7.355], [1.91, 1.123, 5.785], [3.037, 5.492, 7.746], [6.726, 3.792, 5.326], [10.164, 8.204, 6.774], [1.017, 6.334, 10.268], [8.656, 0.585, 13.098], [2.856, 1.333, 13.092], [8.679, 3.132, 11.683], [7.624, 4.59, 7.744], [2.259, 8.546, 10.151], [4.756, 8.552, 15.586], [2.686, 0.491, 10.732], [1.18, 9.818, 12.756], [8.337, 10.475, 8.004], [10.288, 6.881, 9.315], [7.386, 8.302, 9.053], [1.846, 3.936, 9.494], [7.766, 9.174, 11.538], [5.408, 3.419, 7.608], [9.9, 5.67, 8.31], [5.194, 8.669, 14.062], [6.624, 6.186, 12.691], [10.489, 1.35, 7.592], [3.357, 1.663, 6.312], [1.579, 4.887, 10.757], [8.288, 2.269, 6.672], [0.573, 4.27, 11.861], [2.962, 5.374, 11.532], [3.332, 4.096, 13.759], [7.77, 7.898, 10.558], [9.252, 4.658, 5.822], [2.946, 2.609, 7.593], [0.332, 9.541, 6.161], [6.253, 9.928, 13.605], [2.288, 4.052, 7.921], [7.985, 3.82, 6.354], [8.599, 2.178, 9.308], [7.635, 2.592, 10.546], [4.647, 9.438, 7.393], [2.704, 9.878, 9.459], [0.233, 6.815, 6.139], [1.908, 10.267, 8.111], [6.268, 4.406, 8.597], [8.918, 1.454, 7.91], [4.84, 5.424, 5.99], [4.047, 4.349, 12.358], [10.433, 8.205, 8.388], [6.25, 7.381, 13.847], [6.674, 3.841, 10.042], [7.622, 9.087, 7.667], [9.218, 7.198, 10.477], [4.16, 0.255, 6.54], [5.475, 5.844, 8.564], [10.15, 3.011, 12.326], [4.175, 7.852, 7.146], [10.364, 5.351, 6.777], [8.543, 8.26, 6.615], [1.026, 4.237, 6.92], [1.176, 6.64, 15.281], [5.389, 5.2, 12.625], [4.233, 2.712, 5.396], [6.693, 1.408, 11.041], [5.255, 3.833, 6.011], [10.284, 5.71, 18.166], [6.628, 0.793, 23.614], [6.105, 1.372, 16.477], [6.631, 4.292, 23.624], [1.376, 0.791, 23.614], [8.682, 8.672, 14.016], [2.672, 9.533, 23.245], [2.038, 10.116, 15.604], [6.51, 6.29, 19.383], [9.398, 2.541, 21.855], [5.615, 0.945, 20.006], [0.484, 5.211, 15.28], [4.281, 1.718, 15.39], [9.069, 7.793, 23.666], [6.676, 6.039, 21.662], [6.769, 2.739, 19.491], [5.322, 4.347, 19.889], [6.672, 9.543, 21.657], [9.412, 7.521, 17.814], [0.221, 0.827, 20.087], [2.607, 4.148, 20.108], [0.382, 7.832, 16.147], [6.677, 2.549, 21.66], [1.041, 7.462, 13.855], [9.479, 0.933, 17.696], [1.424, 6.037, 21.662], [2.674, 2.537, 23.248], [6.628, 7.794, 23.615], [4.531, 9.877, 19.397], [7.604, 0.398, 17.352], [7.924, 9.539, 23.24], [4.144, 9.535, 21.855], [0.01, 0.791, 22.14], [7.925, 2.539, 23.244], [5.243, 7.968, 19.969], [7.925, 6.04, 23.247], [2.673, 6.034, 23.25], [0.01, 7.79, 22.141], [3.818, 7.787, 23.672], [3.861, 7.394, 17.113], [3.822, 4.285, 23.674], [5.935, 2.828, 17.721], [5.258, 7.787, 22.144], [0.587, 7.698, 19.875], [4.147, 6.037, 21.861], [2.857, 1.049, 16.787], [1.376, 7.786, 23.617], [0.013, 4.29, 22.145], [3.161, 2.76, 18.116], [1.216, 9.629, 19.421], [9.069, 0.787, 23.665], [9.396, 9.541, 21.849], [8.655, 2.276, 19.008], [3.817, 0.782, 23.668], [1.427, 2.547, 21.661], [2.911, 8.745, 18.415], [0.169, 3.981, 19.869], [1.794, 2.528, 15.548], [1.343, 5.741, 19.534], [5.264, 4.289, 22.148], [2.975, 5.813, 18.322], [1.78, 2.275, 19.633], [4.586, 0.153, 17.525], [4.149, 2.539, 21.861], [1.423, 9.538, 21.658], [9.072, 4.288, 23.668], [5.258, 0.787, 22.142], [7.784, 4.619, 19.108], [0.458, 9.439, 14.784], [1.38, 4.29, 23.623], [10.048, 9.486, 18.159], [9.397, 6.04, 21.858], [1.185, 1.021, 17.924], [2.302, 7.775, 12.11], [8.237, 7.091, 16.31], [3.835, 4.269, 18.848], [2.863, 0.467, 19.862], [4.83, 0.968, 11.836], [8.024, 7.454, 19.163], [7.285, 2.063, 15.084], [4.092, 8.714, 12.888], [2.719, 6.608, 15.725], [3.092, 2.532, 14.391], [4.352, 3.003, 11.571], [9.825, 0.524, 15.576], [5.455, 6.404, 17.694], [9.898, 3.096, 17.009], [7.996, 5.826, 13.447], [0.339, 3.522, 15.572], [8.002, 7.143, 14.643], [9.389, 4.023, 18.548], [8.807, 1.563, 14.518]]}, "structure_after_r2SCAN": {"cell_angstrom": [10.5, 10.5, 29.0], "elements": "O O Si O O Si O Si Si O O O Si O O O O O O O O O O Si O O O O O Si Si O Si Si O O O O Si O O O O Si Si O Si Si Si O O Si Si O Si O O O Si O O O Si O Si O O Si O O O Si O O Hf O O O Hf O Hf O O O O O O Hf O O Hf O O O O O Hf O Hf O Hf O Hf O Hf Hf O Hf Hf Hf O Hf O O Hf O O Hf O Hf O Hf O O O O O O O O Hf Hf O Hf O O O O Hf O Hf O O O O Y O Al O Y O O O O Al O O O O O Al Al Al Al", "tags": "10111001000001111011110001100110010111100010001010000010110100100001101012122121121112211211112112221122221222212121212211221221111211122221121211111111111111111111", "positions_angstrom": [[6.729, 6.781, 11.106], [4.267, 9.809, 8.934], [1.642, 0.738, 11.992], [9.954, 2.906, 13.864], [0.427, 1.736, 11.64], [1.011, 0.326, 6.887], [6.202, 9.382, 7.014], [7.857, 9.752, 12.979], [4.406, 6.244, 7.355], [1.91, 1.123, 5.785], [3.037, 5.492, 7.746], [6.726, 3.792, 5.326], [10.164, 8.204, 6.774], [1.032, 6.341, 10.23], [8.698, 0.585, 12.958], [2.734, 1.411, 12.955], [8.651, 3.194, 11.631], [7.624, 4.59, 7.744], [2.274, 8.522, 10.108], [4.736, 8.593, 15.436], [2.647, 0.502, 10.658], [1.119, 9.843, 12.626], [8.337, 10.475, 8.004], [10.288, 6.881, 9.315], [7.386, 8.302, 9.053], [1.846, 3.93, 9.482], [7.703, 9.158, 11.489], [5.408, 3.419, 7.608], [9.9, 5.67, 8.31], [5.213, 8.722, 13.936], [6.619, 6.17, 12.595], [10.489, 1.35, 7.592], [3.357, 1.663, 6.312], [1.597, 4.908, 10.728], [8.288, 2.269, 6.672], [0.592, 4.288, 11.823], [2.994, 5.392, 11.46], [3.326, 4.142, 13.687], [7.764, 7.874, 10.536], [9.252, 4.658, 5.822], [2.946, 2.609, 7.593], [0.332, 9.541, 6.161], [6.292, 9.982, 13.584], [2.288, 4.052, 7.921], [7.985, 3.82, 6.354], [8.599, 2.178, 9.308], [7.612, 2.587, 10.533], [4.647, 9.438, 7.393], [2.707, 9.868, 9.443], [0.233, 6.815, 6.139], [1.908, 10.267, 8.111], [6.268, 4.406, 8.597], [8.918, 1.454, 7.91], [4.84, 5.424, 5.99], [4.051, 4.352, 12.288], [10.433, 8.205, 8.388], [6.233, 7.416, 13.683], [6.656, 3.836, 10.031], [7.622, 9.087, 7.667], [9.225, 7.199, 10.477], [4.16, 0.255, 6.54], [5.475, 5.844, 8.564], [10.134, 3.037, 12.223], [4.175, 7.852, 7.146], [10.364, 5.351, 6.777], [8.543, 8.26, 6.615], [1.026, 4.237, 6.92], [1.092, 6.661, 15.066], [5.406, 5.169, 12.56], [4.233, 2.712, 5.396], [6.661, 1.418, 11.041], [5.255, 3.833, 6.011], [10.078, 5.702, 17.909], [6.379, 0.823, 23.312], [6.048, 1.307, 16.188], [6.382, 4.323, 23.322], [1.128, 0.821, 23.312], [8.673, 8.685, 13.92], [2.423, 9.564, 22.943], [1.986, 10.083, 15.413], [6.343, 6.305, 19.116], [9.149, 2.571, 21.552], [5.416, 0.987, 19.718], [0.463, 5.209, 15.105], [4.222, 1.641, 15.124], [8.82, 7.823, 23.364], [6.427, 6.07, 21.36], [6.554, 2.769, 19.206], [5.107, 4.374, 19.581], [6.424, 9.573, 21.354], [9.267, 7.556, 17.659], [-0.002, 0.866, 19.751], [2.402, 4.192, 19.817], [0.292, 7.814, 15.963], [6.428, 2.579, 21.358], [0.901, 7.467, 13.642], [9.366, 0.962, 17.538], [1.176, 6.067, 21.36], [2.426, 2.567, 22.946], [6.38, 7.824, 23.313], [4.376, 9.889, 19.162], [7.548, 0.338, 17.049], [7.675, 9.57, 22.938], [3.896, 9.566, 21.552], [-0.238, 0.821, 21.838], [7.676, 2.569, 22.942], [5.028, 7.96, 19.665], [7.676, 6.07, 22.945], [2.424, 6.065, 22.947], [-0.239, 7.82, 21.839], [3.569, 7.817, 23.37], [3.739, 7.427, 16.894], [3.574, 4.315, 23.372], [5.837, 2.772, 17.393], [5.01, 7.817, 21.842], [0.381, 7.715, 19.547], [3.898, 6.067, 21.559], [2.786, 1.033, 16.591], [1.128, 7.817, 23.315], [-0.235, 4.32, 21.842], [3.039, 2.783, 17.864], [1.067, 9.654, 19.145], [8.82, 0.817, 23.363], [9.147, 9.571, 21.547], [8.441, 2.321, 18.756], [3.568, 0.812, 23.365], [1.178, 2.577, 21.359], [2.75, 8.796, 18.162], [-0.039, 4.012, 19.618], [1.741, 2.547, 15.396], [1.133, 5.759, 19.25], [5.015, 4.319, 21.846], [2.76, 5.861, 18.018], [1.622, 2.3, 19.362], [4.511, 0.139, 17.293], [3.901, 2.57, 21.559], [1.174, 9.568, 21.356], [8.824, 4.318, 23.366], [5.01, 0.817, 21.84], [7.592, 4.652, 18.856], [0.368, 9.46, 14.639], [1.131, 4.32, 23.32], [9.926, 9.503, 17.899], [9.148, 6.07, 21.556], [1.08, 1.013, 17.661], [2.342, 7.826, 12.08], [8.085, 7.101, 16.177], [3.624, 4.333, 18.557], [2.697, 0.511, 19.606], [4.799, 0.966, 11.874], [7.855, 7.494, 18.98], [7.216, 2.084, 14.814], [4.139, 8.885, 12.737], [2.666, 6.711, 15.41], [3.03, 2.571, 14.253], [4.332, 2.998, 11.511], [9.787, 0.558, 15.416], [5.29, 6.37, 17.422], [9.801, 3.105, 16.817], [7.997, 5.834, 13.335], [0.293, 3.533, 15.426], [7.987, 7.149, 14.51], [9.189, 4.042, 18.304], [8.774, 1.591, 14.371]]}, "run_times": ["melt and quench of 2 cells with the learned potential PET-MAD, 64 runs (164 atoms): 2,008 to 5,995 s each on 4 vCPUs (AMD EPYC, Intel Xeon).", "r²SCAN relaxation, 128 runs (164 atoms): 88 to 833 s each on 16 vCPUs (AMD EPYC, Intel Xeon).", "HSE06 single point, 4 runs (164 atoms): 411 to 614 s each on 16 vCPUs (AMD EPYC)."]}